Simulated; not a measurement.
{"title": "First ligand exchange, on α-cristobalite SiO₂(101) with 4.9 single silanols per nm²: SiCl₄ binds at O–H and loses Cl as HCl, helped by one NMe₃ from the gas, which leaves bound to the hydrogen halide", "sort": "first ligand exchange", "process": "Steps of this sort occur in a precursor's half-cycle of atomic layer deposition. These molecules and this surface are one of many combinations that were calculated for comparison, and need not be a working process.", "equation": "O–H* + SiCl₄ + NMe₃ → O–SiCl₃* + NMe₃·HCl", "notation": "A star marks what is bound to the surface. Energies from the gas include the helping molecule's own adsorption.", "surface": "α-cristobalite SiO₂(101) with 4.9 single silanols per nm²", "molecules": ["SiCl₄, silicon tetrachloride", "NMe₃, trimethylamine"], "series": [{"series": "on α-cristobalite SiO₂(101) with 4.9 single silanols per nm²: MCl₄ binds at O–H and loses Cl as HCl, helped by one NMe₃ from the gas, which leaves bound to the hydrogen halide", "what_changes": "the central atom M", "here": "Si"}, {"series": "on α-cristobalite SiO₂(101) with 4.9 single silanols per nm²: SiL₄ binds at O–H and loses L as HL, helped by one NMe₃ from the gas, which leaves bound to the hydrogen halide", "what_changes": "the ligand L", "here": "Cl"}, {"series": "on α-cristobalite SiO₂(101) with 4.9 single silanols per nm²: a precursor of Si binds at O–H and loses Cl as HCl, helped by one NMe₃ from the gas, which leaves bound to the hydrogen halide", "what_changes": "the rest of the precursor", "here": "SiCl₄"}, {"series": "on α-cristobalite SiO₂(101) with 4.9 single silanols per nm²: SiCl₄ binds at O–H and loses Cl as HCl, with or without a helper, whose own adsorption counts in energies from the gas", "what_changes": "the helping molecule", "here": "one NMe₃ from the gas, which leaves bound to the hydrogen halide"}], "method": {"slab": "The slab was cut from the bulk crystal, with two sheets of tetrahedra. Its lowest layers are held at the bulk's places, and their cut bonds are capped with H. Its top was annealed with the learned potential PET-MAD-S 1.6, and r²SCAN+rVV10 then chose among several forms. The cell has r²SCAN+rVV10's own lattice constants. For this record DFT relaxed all but the 40 held atoms of the slab's 112 (Si₃₂H₁₆O₆₄), in a periodic cell of 12.86 by 12.86 Å at 99° (1.63 nm²) that is 25 Å high. Any DFT that went into making the slab beforehand, as for its lattice constants, was done in our DFT code, another plane-wave PAW code.", "dft": "Plane-wave PAW DFT in VASP 6.6.1, with a cutoff of 500 eV, the Γ point alone, Gaussian smearing of 0.01 eV and a dipole correction. Each gas is one molecule in a box, at the same cutoff. The PAW datasets are VASP's C_GW_new, Cl_h, H_GW, N_GW_new, O_GW_new and Si, whose projectors are applied in real space on slabs. Structures were converged on r²SCAN+rVV10's own forces, to 0.03 eV/Å unless a doubt says otherwise, by our optimiser, in which a learned potential only chooses the next point. Each energy is then a single point from a fresh start, with its total moment held at a whole number. Where a closed shell on a slab had orbitals that polarise easily, or a narrow gap, a start with opposed moments was tried too, and a triplet if that won, if the gap was narrow or, in r²SCAN+rVV10, if one atom had filled and empty levels close together. A molecule with a small gap was tried at other total moments. Other methods began from r²SCAN+rVV10's moments, and on a slab kept an open shell's total. The lowest state is given, and that search can miss a lower one. The values in HSE06-D3(BJ), rev-vdW-DF2 and RPBE are such single points on r²SCAN+rVV10's structures, and not those methods' own minima or saddles. RPBE has no dispersion term, so can put a state that dispersion binds, as it does a large adsorbed molecule, far too high. Short launches in RPBE start each run, seed its spins, and print the charges of r²SCAN+rVV10's orbitals, which they then hold still. Their energies and forces, of which VASP can warn, aren't used.", "search": "Paths were searched with the potential PET-MAD (PET-MAD-S 1.6, learned from r²SCAN without spin), with D3(BJ) added. From 4 choices of reacting atoms it relaxed 224 poses with the bonds half made, tried to climb from 32 of them to saddles, and drove the bonds from 20 other starts, and found 19 paths, repeats included. A second learned potential made 143 further searches for saddles and relaxed 200 poses of the adsorbed gas. 7 of the lowest paths were then tried in DFT. The record gives one that runs downhill from the gas if there is one, and otherwise the lowest, preferring those without side reactions. Each saddle has a negative curvature in DFT, and was followed down on both sides. A lower path, or another reaction altogether, may exist. Any barrier between the gas and the path's start wasn't searched for in DFT.", "clusters": "A value “on a cluster” is the slab's in HSE06-D3(BJ), plus the named method's less HSE06-D3(BJ)'s on C3H13Cl4NOSi2, which is cut from each structure around the reacting atoms, with H on its 3 cut bonds. A gas is its own cluster. Those runs are PySCF's, all-electron and scalar-relativistic (X2C), with density fitting and no counterpoise correction. The functionals are in x2c-TZVPPall with added diffuse functions, and the VV10 and rVV10 terms are evaluated on densities that were converged without them. CCSD(T) is on restricted Hartree–Fock orbitals in x2c-TZVPPall, with a frozen core, and without the empty natural orbitals that MP2 and HSE06 hardly fill. MP2 adds those orbitals and the step to x2c-QZVPPall with diffuse functions, without extrapolating. Whatever the cluster leaves out, such as most of a molecule's binding by dispersion, stays the hybrid's. As a test of the cut, the change from r²SCAN+rVV10 to HSE06-D3(BJ) in the barrier differs by 0.07 eV between cluster and slab, or 10% of that value. In six other cases, ωB97M-V's values on a cluster lay a mean 0.07 eV (6%) from its values on the whole slab in our DFT code, mostly binding more, and 0.19 eV (25%) for one adsorption.", "zero_point_terms": "They are harmonic, from the vibrations of 12 atoms at and around the reacting bonds, with all the others held. Each is for r²SCAN+rVV10's own states, and needn't suit a method whose value is between others. None is given for a value whose free molecule isn't wholly among those atoms. DFT's are from central differences of 0.03 Å, which soften the turning of an X–H, so that a free H₂'s or HF's reads up to about 200i cm⁻¹. "}, "known_errors": ["This sort of step missed our check against measurements. Against 4 measured apparent activation energies, of silanes with silica's OH and of water with Al–CH₃, with zero-point terms added, r²SCAN+rVV10 was off by 0.27 eV on average (31% of their mean size), and too low in 2. On the same structures the error was 0.26 eV (30%) in HSE06-D3(BJ), 0.28 eV (33%) in rev-vdW-DF2, 0.48 eV (56%) in RPBE. Of 5 differences over 0.3 eV between those cases, r²SCAN+rVV10 had the right sign in 3, and was off by 0.45 eV (55%) on average. One reference was measured in supercritical CO₂, and one is our slope through two measured rates. No barrier of a metal precursor, or on a nitride, was checked. As a rough test of energies, one molecule's ligand exchanges in r²SCAN+rVV10 released this share of a whole cycle's measured heat, which includes the film's condensation: 72% for Al₂O₃. These checks, and any counts of repeated searches, are from calculations in our DFT code, another code. On our DFT code's structures for 81 cases, VASP's barriers and energies differed from that code's by a mean 0.016 eV in r²SCAN+rVV10 (1.4% of their mean size), by 0.009 eV or less in HSE06-D3(BJ) and RPBE (under 1%), and by 0.031 eV in rev-vdW-DF2 (3%). In the 38 quickest of 64 cases that were repeated whole, r²SCAN+rVV10's values differed by a median 0.013 eV (1%). But three of those searches ended with another path or site, and had values up to fourfold, or 1.5 eV, apart.", "In 97 random steps of this kind, searched with one potential, a second search with twice the tries found a path more than 0.1 eV lower, or one with no barrier, in 16, where barriers averaged 0.9 eV. Three slower ones hadn't ended, and neither search can find a mechanism that wasn't among its routes.", "In our DFT code, a finer k-mesh moved barriers and reaction energies by under 0.01 eV on average (under 1%), and by 0.17 eV at most.", "Energies are electronic ones, extrapolated to no smearing, with no zero-point, thermal or entropy terms and no spin–orbit coupling. They hold for this slab and coverage, and the slab's size wasn't varied for this case."], "doubts": ["Some of these results are doubtful; see the notes after them."], "reacting_bonds": {"site_and_mechanism": "at an OH bonded to one Si, with that group's own hydrogen, with NMe₃ taking the proton", "bonds_to_form": ["Si113–O105"], "bonds_to_break": ["O105–H109", "Si113–Cl114"], "pairs_that_the_search_drew_together": ["H109–N119", "H109–Cl114"]}, "outcome": "Two saddles were found on the path. The path's largest rise is from the path's end to the products apart.", "values": [{"quantity": "barrier", "definition": "The energy of saddle 1 less that of the adsorbed complex. It's the path's largest rise from a minimum to a later saddle. The path itself starts 0.25 eV above the latter, and no barrier between those two was calculated.", "eV": {"r²SCAN+rVV10": 0.74, "CCSD(T) on a cluster": 0.81, "HSE06-D3(BJ)": 0.78, "rev-vdW-DF2": 0.74, "RPBE": 1.3, "ωB97M-V on a cluster": 0.76}, "agreement": "The slab's 3 methods with dispersion span 0.04 eV, or 5% of r²SCAN+rVV10's value.", "zero_point_term_to_add_eV": {"r²SCAN+rVV10": 0.0}}, {"quantity": "saddle's energy from the gas", "definition": "The energy of saddle 1 less that of the reactants apart. It's negative where the saddle lies below the gas's level.", "eV": {"r²SCAN+rVV10": -0.6, "CCSD(T) on a cluster": -0.58, "HSE06-D3(BJ)": -0.64, "rev-vdW-DF2": -0.57, "RPBE": 1.24, "ωB97M-V on a cluster": -0.64}, "agreement": "The slab's 3 methods with dispersion agree on the sign, and span 0.07 eV, or 12% of r²SCAN+rVV10's value. RPBE, without dispersion, has the opposite sign to r²SCAN+rVV10."}, {"quantity": "reverse barrier", "definition": "The energy of saddle 1 less that of the path's end. It's the largest such rise on the way back from the path's end.", "eV": {"r²SCAN+rVV10": 1.99, "CCSD(T) on a cluster": 2.15, "HSE06-D3(BJ)": 2.05, "rev-vdW-DF2": 1.8, "RPBE": 2.27, "ωB97M-V on a cluster": 2.07}, "agreement": "The slab's 3 methods with dispersion span 0.25 eV, or 13% of r²SCAN+rVV10's value.", "zero_point_term_to_add_eV": {"r²SCAN+rVV10": -0.07}}, {"quantity": "largest rise", "definition": "Each method's own largest rise from one state to a later one, between the reactants and the products, among the states that it calculated. In r²SCAN+rVV10 it's from the path's end to the products apart.", "eV": {"r²SCAN+rVV10": 1.4, "CCSD(T) on a cluster": 1.51, "HSE06-D3(BJ)": 1.46, "rev-vdW-DF2": 1.33, "RPBE": 1.3, "ωB97M-V on a cluster": 1.53}, "agreement": "The slab's 3 methods with dispersion span 0.13 eV, or 9% of r²SCAN+rVV10's value."}, {"quantity": "adsorption energy", "definition": "The energy of the adsorbed complex less that of the reactants apart. It's negative where the gas binds, before it reacts. Only places near the reacting sites were searched.", "eV": {"r²SCAN+rVV10": -1.34, "CCSD(T) on a cluster": -1.39, "HSE06-D3(BJ)": -1.42, "rev-vdW-DF2": -1.31, "RPBE": -0.06, "ωB97M-V on a cluster": -1.4}, "agreement": "The slab's 3 methods with dispersion agree on the sign, and span 0.11 eV, or 8% of r²SCAN+rVV10's value. RPBE, without dispersion, has the same sign as r²SCAN+rVV10."}, {"quantity": "reaction energy", "definition": "The energy of the products apart less that of the reactants apart. It's negative where the step releases energy. The surface after was relaxed from this path's end, and may not be in its lowest form.", "eV": {"r²SCAN+rVV10": -1.19, "CCSD(T) on a cluster": -1.22, "HSE06-D3(BJ)": -1.22, "rev-vdW-DF2": -1.05, "RPBE": -0.56, "ωB97M-V on a cluster": -1.17}, "agreement": "The slab's 3 methods with dispersion agree on the sign, and span 0.17 eV, or 14% of r²SCAN+rVV10's value. RPBE, without dispersion, has the same sign as r²SCAN+rVV10."}, {"quantity": "reaction energy to the lowest product found", "definition": "The same equation's energy, to the lowest product of a separate search over sites and conformers, which a learned potential proposed and DFT relaxed. No path to that product was calculated. This case's series take this value. Its route or site, before it relaxed: at an OH bonded to one Si, with that group's own hydrogen, with NMe₃ taking the proton. In it O98 is bonded to Si113 and Si74; Si113 is bonded to O98, Cl115, Cl117 and Cl116.", "eV": {"r²SCAN+rVV10": -1.32, "HSE06-D3(BJ)": -1.34, "rev-vdW-DF2": -1.19, "RPBE": -0.54}, "agreement": "The slab's 3 methods with dispersion agree on the sign, and span 0.15 eV, or 11% of r²SCAN+rVV10's value. RPBE, without dispersion, has the same sign as r²SCAN+rVV10."}, {"quantity": "reaction energy before anything leaves", "definition": "The energy of the path's end less that of the reactants apart.", "eV": {"r²SCAN+rVV10": -2.59, "CCSD(T) on a cluster": -2.73, "HSE06-D3(BJ)": -2.69, "rev-vdW-DF2": -2.37, "RPBE": -1.02, "ωB97M-V on a cluster": -2.7}, "agreement": "The slab's 3 methods with dispersion agree on the sign, and span 0.32 eV, or 12% of r²SCAN+rVV10's value. RPBE, without dispersion, has the same sign as r²SCAN+rVV10."}, {"quantity": "desorption energy of what leaves", "definition": "The energy of the products apart less that of the path's end. It includes the surface's relaxation afterwards, and no barrier to it was searched for.", "eV": {"r²SCAN+rVV10": 1.4, "CCSD(T) on a cluster": 1.51, "HSE06-D3(BJ)": 1.46, "rev-vdW-DF2": 1.33, "RPBE": 0.47, "ωB97M-V on a cluster": 1.53}, "agreement": "The slab's 3 methods with dispersion agree on the sign, and span 0.13 eV, or 9% of r²SCAN+rVV10's value. RPBE, without dispersion, has the same sign as r²SCAN+rVV10."}], "rate_constants": {"about": "log₁₀ of rates in s⁻¹ over one saddle at one site, by harmonic transition-state theory. Each takes its method's energies, and r²SCAN+rVV10's quantum vibrations of the atoms that the zero-point terms cover, with those under 50 cm⁻¹ raised to that. The spread is that of the methods with dispersion. It isn't the whole error, since tunnelling, other paths, anharmonic motion and the other atoms' entropy are left out. None is given where a barrier is too low for the theory, or from a molecule that the method binds by under 3kT. They haven't been checked against measurements, and aren't rates of growth or etching.", "tables": [{"of": "From the adsorbed complex over saddle 1. The molecule can desorb instead, so this doesn't rank gases by how readily they react. Another stretch of the step rises by more than this barrier, so the whole step can be slower.", "rates": [{"celsius": 100, "log10_per_second": {"r²SCAN+rVV10": 1.6, "CCSD(T) on a cluster": 0.7, "HSE06-D3(BJ)": 1.1, "rev-vdW-DF2": 1.6, "RPBE": null, "ωB97M-V on a cluster": 1.3}, "spread_in_decades": 0.9}, {"celsius": 200, "log10_per_second": {"r²SCAN+rVV10": 3.6, "CCSD(T) on a cluster": 2.9, "HSE06-D3(BJ)": 3.2, "rev-vdW-DF2": 3.6, "RPBE": null, "ωB97M-V on a cluster": 3.4}, "spread_in_decades": 0.7}, {"celsius": 300, "log10_per_second": {"r²SCAN+rVV10": 5.0, "CCSD(T) on a cluster": 4.4, "HSE06-D3(BJ)": 4.6, "rev-vdW-DF2": 4.9, "RPBE": null, "ωB97M-V on a cluster": 4.8}, "spread_in_decades": 0.6}, {"celsius": 400, "log10_per_second": {"r²SCAN+rVV10": 5.9, "CCSD(T) on a cluster": 5.4, "HSE06-D3(BJ)": 5.6, "rev-vdW-DF2": 5.9, "RPBE": null, "ωB97M-V on a cluster": 5.7}, "spread_in_decades": 0.5}]}, {"of": "Backwards from the path's end over saddle 1. The molecule can desorb instead, so this doesn't rank gases by how readily they react.", "rates": [{"celsius": 100, "log10_per_second": {"r²SCAN+rVV10": -13.8, "CCSD(T) on a cluster": -15.9, "HSE06-D3(BJ)": -14.6, "rev-vdW-DF2": -11.3, "RPBE": -17.5, "ωB97M-V on a cluster": -14.8}, "spread_in_decades": 4.6}, {"celsius": 200, "log10_per_second": {"r²SCAN+rVV10": -8.3, "CCSD(T) on a cluster": -10.0, "HSE06-D3(BJ)": -8.9, "rev-vdW-DF2": -6.3, "RPBE": -11.2, "ωB97M-V on a cluster": -9.1}, "spread_in_decades": 3.7}, {"celsius": 300, "log10_per_second": {"r²SCAN+rVV10": -4.7, "CCSD(T) on a cluster": -6.1, "HSE06-D3(BJ)": -5.2, "rev-vdW-DF2": -3.1, "RPBE": -7.1, "ωB97M-V on a cluster": -5.4}, "spread_in_decades": 3.0}, {"celsius": 400, "log10_per_second": {"r²SCAN+rVV10": -2.2, "CCSD(T) on a cluster": -3.4, "HSE06-D3(BJ)": -2.6, "rev-vdW-DF2": -0.8, "RPBE": -4.3, "ωB97M-V on a cluster": -2.8}, "spread_in_decades": 2.6}]}]}, "notes": ["HSE06-D3(BJ)'s exact exchange is on VASP's coarser grid (PRECFOCK = Fast). "], "states": {"about": "All of these are r²SCAN+rVV10's, unless a key names another method. An atom's number is its place in the cell, and a bonded neighbour is any atom within about 1.3 times the sum of the covalent radii, which at a saddle can be a mere contact. Energies count from the surface before the step, with any arriving gas far away. An imaginary wavenumber is from DFT's curvature along a direction that the optimiser's model gave, so its size is roughly a lower limit. Stiff vibrations are the harmonic ones above 1300 cm⁻¹, of the atoms around the reacting bonds alone. A slab's gap and edges are those of the whole thin slab at its k-points, surface states and underside included, so they aren't the material's own. Where a molecule has no bound empty level, its LUMO is a state of its box. The dipole is the whole cell's, and is positive where its positive end is on top. Bader's charges are from VASP's smooth valence density, in basins that critic2 found, and in tests lay up to 0.23 e from those of our DFT code (about 6% of Si's, and 10% of H's). ", "in_order": [{"state": "the surface before the step", "is": "a minimum", "lengths_Å": {"O105–H109": 0.96}, "stiff_vibrations_per_cm": [3772], "bonded_neighbours_Å": {"O105": "H109 0.96, Si81 1.63", "H109": "O105 0.96"}, "bader_charges_e": {"O105": -1.47, "H109": 0.68}, "gap_eV": {"r²SCAN+rVV10": 6.71, "HSE06-D3(BJ)": 7.75}, "band_edges_from_the_vacuum_eV": {"r²SCAN+rVV10": {"highest_filled": -8.31, "lowest_empty": -1.59}, "HSE06-D3(BJ)": {"highest_filled": -9.19, "lowest_empty": -1.44}}, "dipole_e_Å": -0.1}, {"state": "the first arriving gas", "is": "a molecule of SiCl₄", "lengths_Å": {"Si113–Cl114": 2.02}, "bonded_neighbours_Å": {"Si113": "Cl115 2.02, Cl117 2.02, Cl116 2.02, Cl114 2.02", "Cl114": "Si113 2.02"}, "bader_charges_e": {"Si113": 2.91, "Cl114": -0.73}, "homo_lumo_gap_eV": {"r²SCAN+rVV10": 7.12, "HSE06-D3(BJ)": 7.92}}, {"state": "the second arriving gas", "is": "a molecule of C₃H₉N", "bonded_neighbours_Å": {"N119": "C121 1.45, C118 1.45, C120 1.45"}, "bader_charges_e": {"N119": -1.11}, "homo_lumo_gap_eV": {"r²SCAN+rVV10": 4.93, "HSE06-D3(BJ)": 5.36}}, {"state": "the adsorbed complex", "is": "a minimum off the path, the lowest that was found with the gas whole, which may lie at another site", "energy_eV": -1.34, "lengths_Å": {"Si113–Cl114": 2.02, "N119–H101": 1.5, "N119–O97": 2.56}, "stiff_vibrations_per_cm": [3595], "bonded_neighbours_Å": {"O97": "H101 1.06, Si73 1.61", "H101": "O97 1.06", "Si113": "Cl114 2.02, Cl115 2.02, Cl117 2.02, Cl116 2.03", "Cl114": "Si113 2.02", "N119": "C120 1.46, C121 1.46, C118 1.46"}, "bader_charges_e": {"O97": -1.52, "H101": 0.65, "Si113": 2.89, "Cl114": -0.71, "N119": -1.14, "sum over the atoms from the gas": 0.13}, "gap_eV": {"r²SCAN+rVV10": 4.99, "HSE06-D3(BJ)": 5.85}, "dipole_e_Å": 0.36}, {"state": "the path's start", "is": "a minimum", "energy_eV": -1.09, "lengths_Å": {"Si113–O105": 3.95, "O105–H109": 1.03, "Si113–Cl114": 2.02, "H109–N119": 1.61, "H109–Cl114": 4.05}}, {"state": "saddle 1", "is": "a saddle", "energy_eV": -0.6, "lengths_Å": {"Si113–O105": 2.67, "O105–H109": 1.5, "Si113–Cl114": 2.04, "H109–N119": 1.11, "H109–Cl114": 3.95}, "angles_deg": {"H109–O105–Si113": 124, "Cl114–Si113–O105": 76}, "stiff_vibrations_per_cm": [1459, 1536, 2148], "bonded_neighbours_Å": {"O105": "Si81 1.59", "H109": "N119 1.11", "Si113": "Cl114 2.04, Cl116 2.04, Cl115 2.06, Cl117 2.10", "Cl114": "Si113 2.04", "N119": "H109 1.11, C121 1.48, C118 1.48, C120 1.48"}, "bader_charges_e": {"O105": -1.51, "H109": 0.59, "Si113": 2.85, "Cl114": -0.71, "N119": -1.17}, "gap_eV": {"r²SCAN+rVV10": 4.29, "HSE06-D3(BJ)": 5.38}, "dipole_e_Å": 0.65}, {"state": "intermediate 1", "is": "a minimum", "energy_eV": -1.93, "lengths_Å": {"Si113–O105": 1.63, "O105–H109": 4.38, "Si113–Cl114": 2.27, "H109–N119": 1.04, "H109–Cl114": 2.95}, "stiff_vibrations_per_cm": [1465, 1485, 3061], "bonded_neighbours_Å": {"O105": "Si81 1.61, Si113 1.63", "H109": "N119 1.04", "Si113": "O105 1.63, Cl117 2.06, Cl116 2.08, Cl114 2.27, Cl115 2.31", "Cl114": "Si113 2.27", "N119": "H109 1.04, C118 1.49, C120 1.49, C121 1.49"}, "bader_charges_e": {"O105": -1.62, "H109": 0.56, "Si113": 2.95, "Cl114": -0.75, "N119": -1.17}, "gap_eV": {"r²SCAN+rVV10": 5.2, "HSE06-D3(BJ)": 5.92}, "dipole_e_Å": 0.13}, {"state": "saddle 2", "is": "a saddle", "energy_eV": -1.85, "lengths_Å": {"Si113–O105": 1.61, "O105–H109": 3.99, "Si113–Cl114": 2.72, "H109–N119": 1.06, "H109–Cl114": 2.05}, "angles_deg": {"H109–O105–Si113": 81, "Cl114–Si113–O105": 80}, "stiff_vibrations_per_cm": [1428, 1483, 2820], "bonded_neighbours_Å": {"O105": "Si113 1.61, Si81 1.62", "H109": "N119 1.06", "Si113": "O105 1.61, Cl117 2.03, Cl116 2.05, Cl115 2.16, Cl114 2.72", "Cl114": "Si113 2.72", "N119": "H109 1.06, C118 1.48, C120 1.49, C121 1.49"}, "bader_charges_e": {"O105": -1.62, "H109": 0.54, "Si113": 2.96, "Cl114": -0.72, "N119": -1.15}, "gap_eV": {"r²SCAN+rVV10": 5.13, "HSE06-D3(BJ)": 5.78}, "dipole_e_Å": 0.35}, {"state": "the path's end", "is": "a minimum", "energy_eV": -2.59, "lengths_Å": {"Si113–O105": 1.6, "O105–H109": 5.52, "Si113–Cl114": 6.32, "H109–N119": 1.05, "H109–Cl114": 2.07}, "stiff_vibrations_per_cm": [1461, 1471, 2884], "bonded_neighbours_Å": {"O105": "Si113 1.60, Si81 1.63", "H109": "N119 1.05", "Si113": "O105 1.60, Cl117 2.02, Cl116 2.02, Cl115 2.05", "Cl114": "none", "N119": "H109 1.05, C118 1.48, C120 1.49, C121 1.49"}, "bader_charges_e": {"O105": -1.61, "H109": 0.53, "Si113": 3.0, "Cl114": -0.75, "N119": -1.16}, "gap_eV": {"r²SCAN+rVV10": 5.64, "HSE06-D3(BJ)": 6.28}, "dipole_e_Å": 0.62}, {"state": "the surface after the step", "is": "a minimum", "lengths_Å": {"Si113–O105": 1.59}, "bonded_neighbours_Å": {"O105": "Si113 1.59, Si81 1.62", "Si113": "O105 1.59, Cl117 2.02, Cl116 2.03, Cl115 2.04"}, "bader_charges_e": {"O105": -1.62, "Si113": 3.01}, "gap_eV": {"r²SCAN+rVV10": 6.47, "HSE06-D3(BJ)": 7.54}, "band_edges_from_the_vacuum_eV": {"r²SCAN+rVV10": {"highest_filled": -8.08, "lowest_empty": -1.61}, "HSE06-D3(BJ)": {"highest_filled": -9.02, "lowest_empty": -1.48}}, "dipole_e_Å": -0.05}, {"state": "the leaving gas", "is": "a molecule of C₃H₁₀NCl", "lengths_Å": {"H109–N119": 1.2, "H109–Cl114": 1.62}, "stiff_vibrations_per_cm": [1314, 1423, 1424], "bonded_neighbours_Å": {"H109": "N119 1.20, Cl114 1.62", "Cl114": "H109 1.62", "N119": "H109 1.20, C120 1.47, C118 1.47, C121 1.47"}, "bader_charges_e": {"H109": 0.48, "Cl114": -0.73, "N119": -1.13}, "homo_lumo_gap_eV": {"r²SCAN+rVV10": 5.29, "HSE06-D3(BJ)": 5.57}}]}, "structures": {"about": "Positions in Å of the reacting groups and the atoms that hold them, with the vacuum along +z. The slab is periodic in its plane, so two bonded atoms may be printed a cell apart. The minima and saddles are r²SCAN+rVV10's.", "the path's start": "Si81 5.06 12.22 12.85; O105 5.02 11.65 14.32; H109 4.37 11.04 14.83; Si113 6.95 14.40 16.41; Cl114 7.92 12.84 15.56; Cl115 5.33 14.97 15.35; Cl116 6.36 13.85 18.27; Cl117 8.25 15.95 16.53; C118 4.89 9.91 16.83; N119 3.69 10.32 16.10; C120 2.78 9.18 15.93; C121 3.02 11.42 16.78; H122 5.58 10.75 16.89; H123 4.64 9.58 17.86; H124 5.37 9.09 16.31; H125 2.47 8.78 16.90; H126 3.29 8.40 15.37; H127 1.90 9.50 15.37; H128 3.71 12.27 16.85; H129 2.71 11.14 17.80; H130 2.14 11.71 16.21", "saddle 1": "Si81 5.06 12.16 12.94; O105 4.97 11.75 14.47; H109 4.13 10.71 15.15; Si113 6.47 13.53 15.77; Cl114 7.81 12.12 15.16; Cl115 4.96 14.69 15.00; Cl116 5.83 12.96 17.63; Cl117 7.83 15.09 16.12; C118 4.78 9.57 16.75; N119 3.65 10.11 15.95; C120 2.80 9.00 15.47; C121 2.84 11.07 16.73; H122 5.45 10.39 17.00; H123 4.40 9.10 17.65; H124 5.31 8.84 16.13; H125 2.42 8.44 16.33; H126 3.40 8.35 14.84; H127 1.97 9.42 14.91; H128 3.48 11.91 17.03; H129 2.44 10.58 17.62; H130 2.03 11.42 16.10", "saddle 2": "Si81 5.13 12.24 12.81; O105 4.92 11.64 14.30; H109 3.87 8.23 16.10; Si113 4.88 12.17 15.82; Cl114 5.44 9.54 16.27; Cl115 4.42 14.24 15.46; Cl116 3.23 11.77 16.97; Cl117 6.64 12.44 16.80; C118 2.86 7.78 17.81; N119 2.97 7.73 16.33; C120 2.99 6.34 15.83; C121 1.89 8.52 15.68; H122 2.94 8.82 18.12; H123 1.91 7.36 18.11; H124 3.69 7.21 18.24; H125 2.08 5.83 16.15; H126 3.88 5.84 16.22; H127 3.04 6.36 14.74; H128 1.87 9.52 16.11; H129 0.94 8.01 15.83; H130 2.12 8.60 14.62", "the path's end": "Si81 5.16 12.24 12.77; O105 4.94 11.67 14.28; H109 4.72 6.37 15.79; Si113 4.82 12.27 15.76; Cl114 6.78 6.27 15.60; Cl115 4.41 14.28 15.67; Cl116 3.32 11.36 16.77; Cl117 6.55 12.01 16.77; C118 3.77 5.70 17.46; N119 3.71 6.27 16.09; C120 3.04 5.35 15.14; C121 3.08 7.62 16.09; H122 4.30 6.39 18.11; H123 2.75 5.54 17.81; H124 4.30 4.75 17.41; H125 1.99 5.27 15.40; H126 3.53 4.38 15.20; H127 3.14 5.75 14.13; H128 3.64 8.27 16.75; H129 2.05 7.51 16.43; H130 3.11 8.02 15.07"}, "notes_on_the_results": {"doubts": ["Another proposed path, which might be lower, came to nothing in DFT. The path has a hump, at which no saddle was found."]}, "run_times": ["search for the step's paths with the learned potential PET-MAD and D3(BJ) (130 atoms): 8,354 s on 16 vCPUs (AMD EPYC).", "first guesses at the step's saddles with the learned potential PET-MAD and D3(BJ) (130 atoms): 315 s on 16 vCPUs (Intel Xeon).", "searches for saddles and their ends with a learned potential, and not DFT, 3 runs (130 atoms): 35 to 557 s each on one shared H100.", "relaxations with a learned potential, and not DFT, 2 runs (115 to 130 atoms): 39 to 41 s each on one shared H100.", "checks of the proposed structures with the learned potential PET-MAD and D3(BJ), 2 runs (130 atoms): 60 to 300 s each on 8 vCPUs (AMD EPYC, Intel Xeon).", "search for the lowest product with the learned potential PET-MAD and D3(BJ) (130 atoms): 752 s on 16 vCPUs (AMD EPYC).", "single points of a molecule or a capped cluster in HSE06-D3(BJ), ωB97M-V, r²SCAN+rVV10, in a triple-zeta basis, in PySCF, 5 runs (5 to 15 atoms): 24 to 76 s each on 8 vCPUs (AMD EPYC, Intel Xeon).", "CCSD(T) of a molecule or a capped cluster in a triple-zeta basis, with MP2 in a quadruple-zeta one, in PySCF, 5 runs (5 to 15 atoms): 13 to 112 s each on 8 vCPUs (AMD EPYC, Intel Xeon).", "single points of a molecule or a capped cluster in HSE06-D3(BJ), ωB97M-V, r²SCAN+rVV10, in a triple-zeta basis, in PySCF, 5 runs (24 atoms): 126 to 194 s each on 16 vCPUs (AMD EPYC, Intel Xeon).", "CCSD(T) of a molecule or a capped cluster in a triple-zeta basis, with MP2 in a quadruple-zeta one, in PySCF, in which at least one calculation stopped for want of memory, 5 runs (24 atoms): 56 to 101 s each on 16 vCPUs (AMD EPYC, Intel Xeon).", "CCSD(T) of a molecule or a capped cluster in a triple-zeta basis, with MP2 in a quadruple-zeta one, in PySCF, 5 runs (24 atoms): 997 to 1,709 s each on 32 vCPUs (AMD EPYC, Intel Xeon)."]}